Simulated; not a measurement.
{"formula": "NaSc(SeO3)2", "space_group": "Pnma", "property": "relaxed structure and ground state", "method": {"name": "PBEsol", "program": "dft", "in_general": "The crystal is relaxed with density functional theory in a plane-wave PAW code, using PBEsol, a GGA functional, with spin. DFT starts from a learned potential's guess (PET-MAD or PET-OMat) where that lies near the starting structure, and from the starting structure too where the guess goes far. A few collinear magnetic orders are tried wherever a moment survives, and the relaxation keeps the starting symmetry unless such an order lowers it. All this is at 0 K, for perfectly ordered crystals, without zero-point energy, spin–orbit coupling, a Hubbard U or long-range dispersion forces."}, "structure": {"cell": {"a": 12.696, "b": 5.503, "c": 8.16}, "sites": [["Na", "4c", 0.108, 0.25, 0.0127], ["Sc", "4c", 0.4008, 0.25, 0.2015], ["Se", "4c", 0.2071, 0.25, 0.4974], ["Se", "4c", 0.4281, 0.25, 0.783], ["O", "4c", 0.3363, 0.25, 0.4383], ["O", "4c", 0.4758, 0.25, 0.9781], ["O", "8d", 0.004, 0.5119, 0.1976], ["O", "8d", 0.2111, 0.0066, 0.6276]], "relaxed_in": "PBEsol", "starting_structure": "a measured one from the Crystallography Open Database", "before_relaxation": {"space_group": "Pnma", "cell": {"a": 12.807, "b": 5.465, "c": 8.141}, "sites": [["Na", "4c", 0.1139, 0.25, 0.0119], ["Sc", "4c", 0.4001, 0.25, 0.1999], ["Se", "4c", 0.2076, 0.25, 0.4948], ["Se", "4c", 0.4312, 0.25, 0.7818], ["O", "4c", 0.3338, 0.25, 0.4359], ["O", "4c", 0.4751, 0.25, 0.9762], ["O", "8d", 0.0029, 0.5123, 0.1993], ["O", "8d", 0.2102, 0.0089, 0.6233]]}}, "values": {"volume_Å3_per_atom": 14.25, "density_g_per_cm3": 3.75, "formation_energy_eV_per_atom": -1.785, "band_gap_eV": 3.81, "least_direct_gap_eV": 3.88, "magnetic_order": "none"}, "measured": ["Measured at 298 K: a = 12.807 Å, b = 5.465 Å and c = 8.141 Å (Song and Ok, Inorganic Chemistry, 2015; COD 4342919). The relaxed volume is 0.1% larger. In the measured cell, the relaxed fractional coordinates put every atom within 0.08 Å of its measured place."], "notes_on_the_results": {"notes": ["Relaxed NaSc(SeO₃)₂: space group Pnma, 40 atoms in the primitive cell, 14.25 Å³ per atom, 3.75 g/cm³", "Neighbours: Na has 8 O at 2.47 to 2.91 Å [1 more O at 3.47 Å]. Sc has 6 O at 2.06 to 2.12 Å [ScO₆ octahedron, angles 83 to 94°]. Se1 and Se2 have 3 O at 1.70 to 1.72 Å [SeO₃ trigonal pyramid]. O1 has 1 Se at 1.71 Å, 1 Sc at 2.10 Å (Se–O–Sc 129°) and 2 Na at 2.91 Å. O2 has 1 Se at 1.70 Å and 1 Sc at 2.06 Å (Se–O–Sc 132°). O3 has 1 Se at 1.72 Å, 1 Sc at 2.12 Å (Se–O–Sc 132°) and 2 Na at 2.47 and 2.59 Å. O4 has 1 Se at 1.71 Å, 1 Sc at 2.09 Å (Se–O–Sc 133°) and 1 Na at 2.85 Å. The shortest Na–Sc distance is 3.52 Å and Na–Na 3.89 Å.", "Formation energy: −1.785 eV per atom, from bcc Na (space group Im-3m), hcp Sc (space group P6_3/mmc), trigonal Se (space group P3_121) and O₂ molecules.", "Magnetism: no moments survive from a start with parallel spins.", "Band gap (PBEsol): 3.81 eV, indirect, from Γ to the zone-boundary point k = (0, 0, 0.5). The least direct gap is 3.88 eV, at Γ. Here k is in the reciprocal axes of the conventional cell."]}, "run_times": {"this_calculation": ["The learned potential PET-MAD, first guess at the structure, which DFT may not use (40 atoms): 17 s on 4 vCPUs (AMD EPYC).", "PBEsol single point (40 atoms, 24 k-points, spin-polarised): 32 s on 4 vCPUs (AMD EPYC).", "PBEsol single point (40 atoms, 105 k-points): 10 s on 16 vCPUs (AMD EPYC).", "PBEsol relaxation (40 atoms, 24 k-points, 7 steps): 38 s on 16 vCPUs (AMD EPYC).", "PBEsol single point with band energies, 3 runs (40 atoms, 16 k-points): from 10 s (bands at 21 k-points) to 16 s (bands at 59 k-points) on 16 vCPUs (AMD EPYC), summing to 37 s.", "PBEsol single point with band energies (40 atoms, 16 k-points, bands at 9 k-points): 15 s on 4 vCPUs (AMD EPYC).", "Together these used 27 vCPU-minutes."]}}